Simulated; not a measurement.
{"formula": "Co6ZnAs4", "space_group": "P-6m2", "property": "magnetic ground state among collinear orders", "method": {"name": "r²SCAN", "program": "dft", "known_error": "On metals of V to Ni other than oxides and halides in our tests, it told rightly whether a magnet has a net moment or is an antiferromagnet in 82 of 96, made strong magnets' net moments 14% too large on average, and gave moments to 13 of 22 that have no magnetic order. Its competing phases and elements may have used any of our builds. Put on one zero, their energies agreed within 0.13 meV per atom in nine of ten, but about one magnetic run in fifty ended in another state."}, "notes": ["The moments are spins alone, and a site's is that within a sphere whose radius is about 0.4 of its atom's shortest bond.", "A label such as Co1 counts that element's sites, in the structure's order.", "The polarisation is averaged over about 0.1 eV.", "Moments that are too large can reverse the polarisation's sign, as they do in iron.", "r²SCAN puts the magnetic metals Cr, Fe and Co too low in energy beside many of their compounds, so one that has been made can seem unstable, most of all where that element is among its competing phases.", "In our tests r²SCAN made most magnetic metals' net moments too large, a few by over half. A weak moment can be several times too large, and even a large one may not be real."], "caution": "Some of these results are doubtful; see the notes after them.", "values": {"magnetic_order": "ferromagnetic", "kind_of_order_is_decided_in_this_method": false, "net_moment_μB_per_formula_unit": 2.58, "magnetisation_T": 0.22, "site_moments_μB": {"Co1": 0.7, "Co2": 0.27}, "spin_polarisation_at_fermi_level_percent": 13, "list_of_orders": [{"order": "spins opposed in none of the Co1–Co1 pairs at 2.69 Å, all at 3.42 Å and 2/3 at 4.16 Å (0.9 μB on only half of the Co)", "energy_meV_per_magnetic_atom": -0.3}, {"order": "parallel spins", "energy_meV_per_magnetic_atom": 0}, {"order": "spins opposed in none of the Co1–Co1 pairs at 2.69 Å, all at 3.42 Å and none at 4.16 Å (0.8 μB on only half of the Co)", "energy_meV_per_magnetic_atom": 13.0}, {"order": "spins opposed in 2/3 of the Co1–Co1 pairs at 2.69 Å, none at 3.42 Å and none at 4.16 Å (0.4 to 0.9 μB on Co)", "energy_meV_per_magnetic_atom": 13.9}]}, "structure": {"cell": {"a": 6.849, "c": 3.415}, "sites": [["Co", "3j", 0.5358, 0.4642, 0], ["Co", "3k", 0.1973, 0.8027, 0.5], ["Zn", "1a", 0, 0, 0], ["As", "1c", "1/3", "2/3", 0], ["As", "3k", 0.817, 0.183, 0.5]], "relaxed_in": "r²SCAN", "starting_structure": "a calculated one from the Alexandria database"}, "ground_state": {"method": "r²SCAN", "program": "dft", "energy_above_hull_meV_per_atom": 116}, "notes_on_the_results": {"notes": ["By their coarse meshes of k-points, the list's energies can be several meV off.", "The magnetic order is undecided, since the lowest states are too close to rank with confidence. One of them has opposed spins and no net moment, and the values are for another.", "No state is clearly lower than this one, of those found from 11 collinear starts. The list's distances and energies, per magnetic atom, are from rougher runs with fewer k-points, on the structure relaxed from parallel spins. With the full k-points, and relaxed only where that promised a gain, the best other state lies 0.4 meV per magnetic atom lower. That is so slight that parallel spins are shown by convention. The list leaves out further states, from +18.1 up. The atoms that count as magnetic here are half of the Co."]}}